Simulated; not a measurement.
{"step": "N(CH3)2* → CH3NCH2* + H*", "face": "HfSi(210)", "about": "Part of a network of reactions for the thermal atomic layer deposition of HfSi on itself. The slab was cut from the crystal at rev-vdW-DF2's lattice (a = 6.878, b = 3.778, c = 5.234 Å), and is 6.0 Å thick, with its lowest 42% of atoms held and Si outermost. In rev-vdW-DF2 it had the lowest surface energy of 39 endings of 9 low-index faces that aren't polar, each in its smallest cell, at chemical potentials midway between those of the film's equilibria with its two neighbouring solids. In rev-vdW-DF2's tests of this slab with Cl, CO and an adatom, a finer k-mesh than the energies' moved an energy of adsorption by up to 0.004 eV (0.2%), a wider cell (where the site was the same) by 0.009 eV (0.5%), and more held layers by 0.07 eV (4.1%), where the percentages are of those energies' mean size.", "method": "Plane-wave PAW DFT in our DFT code. rev-vdW-DF2 made the structures and vibrations, from starts that learned potentials proposed, and r²SCAN+rVV10, optB88-vdW and RPBE are single points on those structures. optB88-vdW is close kin to rev-vdW-DF2, so their agreement shows little, and RPBE has no dispersion, so it binds large fragments too weakly. A star marks what is adsorbed. Each fragment is alone in its cell on a clean face, where a film that grows is crowded and rough. Energies are electronic, with no zero-point energy unless they say so. The slab is Hf24Si24, with its lowest 20 atoms held, in a cell of 1.07 nm² by 22.5 Å, with a dipole correction. Its k-mesh is 2×2 shifted for structures and 3×3 for energies, which are extrapolated from a Gaussian smearing of 0.2 eV. Each energy had a search for lower electronic states. rev-vdW-DF2's also tested for a magnet, and the other methods have spin only where it found one. Wavenumbers are with the slab held still, so by the reduced mass the stretch of a bond to one of its atoms is too low, by up to about half where that atom is much the lighter. Reactants and products are each at their lowest found, and apart, from runs that aren't among those timed here. Atoms count as bonded within 1.22 times the sum of their covalent radii plus 0.1 Å, and hollows of different stacking aren't told apart.", "search": "The learned potential PET-MAD began 18 scans and 40 guesses with the bonds half made, and refined the lowest, which it also tried at 24 other places. Another learned potential climbed from 32 copies of the lowest tops. DFT tried 4 of the lowest paths, and a lower one may exist. Moves between sites and conformers are taken to be faster than the step. One calculator jumped between all these structures, which is the likely cause of any warning on its trajectory's energy.", "known_errors": ["Against 15 barriers of small molecules on Ru, Rh, Ir and NiAl, derived from measurements (three are those of functionals that match molecular beams, one of them RPBE), the mean absolute error was 0.41 eV (46% of the mean size) in rev-vdW-DF2, 0.50 (55%) in r²SCAN+rVV10, 0.35 (39%) in optB88-vdW and 0.16 (18%) in RPBE. On average rev-vdW-DF2 put the 7 from the gas 0.56 eV (77%) too low, the 5 splittings on the surface 0.29 eV (31%) too low and the 3 recombinations 0.28 eV (22%) too high. In rev-vdW-DF2, 29 differences between them of over 0.2 eV (0.87 on average) were 58% off, and 86% had the right sign. So rev-vdW-DF2 missed our pass mark (0.2 eV and 25%, with differences under 50% off and 85% right in sign). RPBE met it. Trends between faces are barely tested. No measured case had a halogen, a precursor or a large ligand, or was on Mo or a silicide.", "A random 162 steps were searched again on PET-MAD alone, about three times as hard and from another seed. In rev-vdW-DF2 its top was over 0.1 eV lower (about 14% of a typical barrier) in 24, and that much higher in 11. Only 10 of the lower ones were converged saddles that lead to the products, and those were at most 0.5 eV lower.", "As a test of the program alone, VASP made r²SCAN+rVV10 single points on the same structures for 1099 steps of smaller fragments without spin. Its barriers differed from our DFT code's by a mean 0.004 eV (0.6% of their mean size), and by at most 0.03."], "outcome": "The top is a saddle that was converged on DFT's forces, with a negative curvature along its mode. DFT relaxations from its two sides gave the structures before and after it. Those could stop at 0.05 eV/Å, so either may be a shelf and no true minimum.", "top_above_the_reactants_eV": {"rev-vdW-DF2": 0.87, "r²SCAN+rVV10": 0.95, "optB88-vdW": 0.95, "RPBE": 1.19, "range": "0.32 eV, 32% of their mean size (0.08 eV without RPBE)"}, "reaction_energy_eV": {"rev-vdW-DF2": 0.18, "r²SCAN+rVV10": 0.19, "optB88-vdW": 0.33, "RPBE": 0.66, "range": "0.48 eV, 141% of their mean size (0.15 eV without RPBE)", "signs": "agree"}, "rates": {"about": "By transition-state theory, at kT/h over the highest in free energy of the top and the two sides, with no tunnelling, diffusion or count of equivalent paths. Where two fragments meet, a constant is per site, and is to be multiplied by both coverages. The adsorbate's atoms vibrate harmonically on a rigid slab, with imaginary modes and those under 50 cm⁻¹ raised to that, which understates the entropy of what is loosely bound.", "°C": [200, 300, 400], "forward": {"rev-vdW-DF2_zero_point_change_to_the_top_eV": -0.17, "rev-vdW-DF2_prefactor_over_the_top_at_300_°C_per_s": "6.6e+11", "log10_rate_constant_per_s": {"rev-vdW-DF2": [4.3, 5.6, 6.6], "r²SCAN+rVV10": [3.5, 5.0, 6.0], "optB88-vdW": [3.4, 4.9, 6.0], "RPBE": [0.9, 2.8, 4.2], "range": [3.4, 2.8, 2.4], "range_without_RPBE": [0.9, 0.7, 0.6]}}, "backward": {"rev-vdW-DF2_zero_point_change_to_the_top_eV": -0.04, "rev-vdW-DF2_prefactor_over_the_top_at_300_°C_per_s": "2.6e+13", "log10_rate_constant_per_s": {"rev-vdW-DF2": [6.3, 7.6, 8.5], "r²SCAN+rVV10": [5.7, 7.1, 8.1], "optB88-vdW": [7.1, 8.2, 9.1], "RPBE": [8.1, 9.1, 9.8], "range": [2.4, 2.0, 1.7], "range_without_RPBE": [1.4, 1.1, 1.0]}}}, "in_rev-vdW-DF2": {"apart": {"N(CH3)2*": "N to 1 Hf", "CH3NCH2*": "C to 2 Hf; H to 1 Hf; N to 1 Hf and 1 Si", "H*": "H to 2 Hf"}, "along_the_path": {"before": {"eV_against_the_top_on_the_structures_mesh": -0.88, "parting_C6–H8_Å": 1.11, "bonded": "N to 1 Hf"}, "top": {"eV_against_the_top_on_the_structures_mesh": 0.0, "parting_C6–H8_Å": 1.74, "bonded": "N to 1 Hf; H to 2 Hf"}, "after": {"eV_against_the_top_on_the_structures_mesh": -0.43, "parting_C6–H8_Å": 5.35, "bonded": "N to 1 Hf; H to 2 Hf"}}, "at_the_top": {"bonds_to_the_slab_Å": {"N5–Hf(s)": [2.23], "H8–Hf(s)": [2.08, 2.18]}, "own_bonds_Å": {"C1–H2": 1.1, "C1–H3": 1.1, "C1–H4": 1.1, "C1–N5": 1.47, "N5–C6": 1.34, "C6–H7": 1.1, "C6–H9": 1.1}, "bader_charge_e": -0.72, "bader_charges_e": {"C1": 0.29, "H2": 0.01, "H3": 0.01, "H4": 0.02, "N5": -1.17, "C6": 0.42, "H7": 0.02, "H8": -0.37, "H9": 0.04}, "work_function_eV": {"clean": 4.4, "with_it": 3.94}, "d_band_centre_of_the_bonded_atoms_when_clean_eV": 1.4, "largest_move_of_a_slab_atom_Å": 0.23, "wavenumbers_cm-1": "625i 102 107 162 197 216 292 389 505 622 691 926 1024 1068 1073 1170 1186 1290 1379 1423 1432 1449 2891 2912 2956 3022 3028", "structure_Å": "C1 0.00 0.00 2.54; H2 0.31 0.08 3.60; H3 -0.29 -1.04 2.33; H4 -0.88 0.65 2.38; N5 1.11 0.40 1.66; C6 1.52 1.66 1.86; H7 2.56 1.93 1.61; H8 0.76 2.70 0.69; H9 1.07 2.25 2.68; Hf(s) 1.53 -0.73 -0.21; Hf(s) 2.17 2.48 -0.82; Hf(s) -0.76 3.82 -0.40"}}, "run_times": ["a search for a fragment's poses with the learned potential PET-MAD (57 atoms): 356 s on 16 vCPUs (Intel Xeon).", "a search for a step's saddles with the learned potential PET-MAD (57 atoms): 348 s on 16 vCPUs (AMD EPYC).", "rev-vdW-DF2 search for a saddle and its ends in our DFT code, with the learned potential PET-MAD choosing the steps, 2 runs (57 atoms): 567 to 1,408 s each on 16 vCPUs (AMD EPYC, Intel Xeon).", "rev-vdW-DF2 relaxation of a slab in our DFT code (48 atoms): 69 s on 16 vCPUs (Intel Xeon).", "rev-vdW-DF2 single point on a slab in our DFT code, with a search for lower electronic states, 3 runs (48 to 57 atoms): 25 to 550 s each on 16 vCPUs (Intel Xeon).", "r²SCAN+rVV10 single point on a slab in our DFT code, with a search for lower electronic states, 2 runs (48 to 57 atoms): 90 to 114 s each on 16 vCPUs (AMD EPYC).", "optB88-vdW single point on a slab in our DFT code, with a search for lower electronic states, 2 runs (48 to 57 atoms): 43 to 50 s each on 16 vCPUs (AMD EPYC).", "RPBE single point on a slab in our DFT code, with a search for lower electronic states, 2 runs (48 to 57 atoms): 24 to 30 s each on 16 vCPUs (AMD EPYC, Intel Xeon).", "searches for saddles and their ends with a learned potential, and not DFT (57 atoms): 17 s on one shared H100.", "rev-vdW-DF2 force constants of an adsorbate by finite differences in our DFT code, 2 runs (57 atoms): 317 to 440 s each on 16 vCPUs (AMD EPYC)."]}